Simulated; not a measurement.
{"formula": "GaAl3P4", "space_group": "P-43m", "property": "a dopant's or impurity's charge states, levels and formation energy", "of": {"defect": "Li on Ga's site"}, "series": ["Guests on Ga's site in GaAl3P4 (P-43m)", "Li on Ga's site in different crystals"], "results": {"r²SCAN": {"method": {"name": "r²SCAN supercell at one k-point, searched from several starting structures in PBEsol, corrected for its size, and set against HSE06's band edges, with the energies of the states that are stable or nearly so from a larger supercell of 96 atoms", "program": "VASP 6.6.1 for the supercells and the alignment of the band edges, and our DFT code for the host's permittivities, gap in HSE06 and competing phases, with our own scripts for the search, the relaxations and the size correction", "known_error": "As it's run here, against 16 measured levels of s and p elements on a site (12 in Si or Ge), this method was 0.09 eV off on average, or 7% of the gap (34% at worst), where guessing mid-gap is 31% off. That passed our mark. It gave no value for 2 more. The tests of the method as it's run here weren't blind: the calculation, and our rules for which values count, were refined after results on those cases had been seen, though nothing was fitted to them. Localised holes have come out as much as 0.8 eV too deep, which for Zn in Ga₂O₃ was 108% of the measured depth. Formation energies were checked only for 8 interstitial 3d metals in Si, and were 0.43 eV (16%) from measured ones on average, and mostly too low.", "formation_energies": "They are VASP's, all lowered by 0.02 eV, which is our DFT code's difference from it on single points at a charge of −2, each with its own elements. That is because VASP's PAW files here are lighter."}, "values": {"host_band_gap_in_HSE06_eV": 2.31, "stable_charges": [4, 0, -1, -2], "further_charges_may_be_stable": true, "transition_levels": [{"charges": "+4/0", "above_valence_band_eV": null, "below_conduction_band_eV": null}, {"charges": "0/-1", "above_valence_band_eV": null, "below_conduction_band_eV": null}, {"charges": "-1/-2", "rests_on": "the carrier's orbital in the distorted cell without it, which avoids self-interaction", "above_valence_band_eV": 0.98, "below_conduction_band_eV": 1.33, "kind": "hole localised at the defect"}], "formation_energy_with_fermi_level_at_valence_band_top_eV": {"+4": 2.43, "+3": 2.88, "+2": 3.19, "0": null, "-1": 3.24, "-2": 4.22}, "formation_energy_with_fermi_level_in_mid_gap_eV": 1.91, "growth_for_these_energies": {"favours_the_defect": "most", "chemical_potentials_from_elements_at_0_K_eV": {"Li": -1.19, "Ga": -0.94}, "in_equilibrium_with": ["solid LiP₂ (structure by analogy)", "solid GaP from the Materials Project", "solid AlP from the Materials Project", "solid Li₃AlP₂ from our own calculations"]}, "unpaired_electrons": {"+4": 0, "0": 2, "-1": 1, "-2": 0}}, "bader_charges": {"method": "Bader's partition of r²SCAN's density in our DFT code, on VASP's structures and spins, in units of e. They are usually much smaller than formal charges.", "by_the_cell's_charge": {"+4": {"guest": 0.86, "atom_that_it_replaces": 0.93, "nearest_neighbours": [{"element": "Al", "count": 3, "mean_charge": 2.19, "in_the_perfect_crystal": 2.21}, {"element": "P", "count": 7, "mean_charge": -1.44, "in_the_perfect_crystal": -1.89}]}, "0": {"guest": 0.86, "atom_that_it_replaces": 0.93, "nearest_neighbours": [{"element": "P", "count": 4, "mean_charge": -1.94, "in_the_perfect_crystal": -1.89}]}, "−2": {"guest": 0.85, "atom_that_it_replaces": 0.93, "nearest_neighbours": [{"element": "P", "count": 4, "mean_charge": -2.18, "in_the_perfect_crystal": -1.89}]}}}, "second_code": {"method": "Our DFT code repeated the stable states in r²SCAN as single points on VASP's structures and spins, with its own PAW files and its own energies of the elements. It then searched each for a lower electronic state, with the spin free and the atoms held. The structures, the band edges, any change in a larger supercell and any hydrogen-like estimate are taken from the first calculation, so those aren't checked. For a localised carrier only the closed shell at its structure was repeated, since its energy is taken from that.", "levels_above_valence_band": {"(−1/−2)": {"VASP_eV": 0.98, "dft_eV": 0.96, "difference_as_percent_of_the_gap": -0.6}}, "formation_energy_from_the_elements_in_mid_gap": {"VASP_eV": 1.67, "dft_eV": 1.65, "difference_as_percent": -1.1}, "search_by_charge": {"+4": "It found no state more than 0.05 eV lower.", "0": "It found no state more than 0.05 eV lower.", "−2": "It found no state more than 0.05 eV lower."}}}, "HSE06": {"method": {"name": "HSE06 supercell at one k-point, with the atoms relaxed from where r²SCAN left them after a search in PBEsol, and corrected for its size, with r²SCAN's changes of energy in a larger supercell of 96 atoms", "program": "Our DFT code, after the semilocal runs in VASP 6.6.1, with our own scripts for the search, the relaxations and the size correction", "known_error": "As it's run here, against 18 measured levels of s and p elements on a site (13 in Si or Ge), this method was 0.08 eV off on average, or 9% of the gap (36% at worst), and mostly too high, where guessing mid-gap is 32% off. That passed our mark. The tests of the method as it's run here weren't blind: the calculation, and our rules for which values count, were refined after results on those cases had been seen, though nothing was fitted to them. It usually binds a localised hole less deeply than the study in r²SCAN does."}, "values": {"host_band_gap_eV": 2.31, "stable_charges": [4, 0, -1, -2], "transition_levels": [{"charges": "+4/0", "above_valence_band_eV": 0.16, "below_conduction_band_eV": 2.15}, {"charges": "0/-1", "above_valence_band_eV": 0.47, "below_conduction_band_eV": 1.84}, {"charges": "-1/-2", "above_valence_band_eV": 0.81, "below_conduction_band_eV": 1.49}], "capture_of_a_carrier": {"charge_before": -1, "captures": "electron", "zero_phonon_line_eV": 1.49, "relaxation_energy_eV": 0.42, "mean_phonon_energy_meV": 38, "huang_rhys_factor": 10.9, "classical_barrier_to_nonradiative_capture_eV": 0.69, "emission_peak_if_radiative_eV": 1.07, "emission_width_at_300_K_eV": 0.38}}}, "DD-RSH-CAM": {"method": {"name": "DD-RSH-CAM supercell at one k-point, with the atoms relaxed from where r²SCAN left them after a search in PBEsol, and corrected for its size, with r²SCAN's changes of energy in a larger supercell of 96 atoms", "program": "Our DFT code, after the semilocal runs in VASP 6.6.1, with our own scripts for the search, the relaxations and the size correction", "known_error": "As it's run here, against 16 measured levels of s and p elements on a site (13 in Si or Ge), this method was 0.10 eV off on average, or 10% of the gap (42% at worst), and mostly too high, where guessing mid-gap is 31% off. That passed our mark. It gave no value for 2 more. The tests of the method as it's run here weren't blind: the calculation, and our rules for which values count, were refined after results on those cases had been seen, though nothing was fitted to them. Localised holes have come out over 1 eV too deep, which for Li in MgO is over 150% of the measured depth."}, "values": {"host_band_gap_eV": 2.46, "stable_charges": [4, 0, -1, -2], "transition_levels": [{"charges": "+4/0", "above_valence_band_eV": 0.27, "below_conduction_band_eV": 2.19}, {"charges": "0/-1", "above_valence_band_eV": 0.59, "below_conduction_band_eV": 1.87}, {"charges": "-1/-2", "above_valence_band_eV": 0.93, "below_conduction_band_eV": 1.53}], "capture_of_a_carrier": {"charge_before": -1, "captures": "electron", "zero_phonon_line_eV": 1.53, "relaxation_energy_eV": 0.42, "mean_phonon_energy_meV": 38, "huang_rhys_factor": 11.0, "classical_barrier_to_nonradiative_capture_eV": 0.74, "emission_peak_if_radiative_eV": 1.11, "emission_width_at_300_K_eV": 0.37}}}}, "agreement": "The functionals r²SCAN, HSE06 and DD-RSH-CAM agree that this defect can turn positive (a donor level) or negative (an acceptor level), and that it is stable at a charge of +4, 0, −1 and −2. A level counts here however deep it is, and needn't dope the crystal. Further charges may be stable in r²SCAN. Of the levels that can be compared, (−1/−2) differs most: r²SCAN, HSE06 and DD-RSH-CAM put it 42%, 35% and 38% of the way up their gaps, and differ by 7% of the gap. Levels that aren't settled in r²SCAN are left out of this comparison, and may differ more. These results aren't independent: the hybrids start from r²SCAN's structures and spins, or from each other's, and try no other charge, and r²SCAN takes HSE06's band edges.", "formation_energy_from_the_elements_in_mid_gap": {"about": "The guest comes from its element at 0 K, and any atom that it replaces returns to its own, so no compound limits their chemical potentials. The Fermi level is in the middle of HSE06's gap, and each method has its own lowest charge there. The elements have r²SCAN's structures and magnetic orders in each method, but for weak moments and moves worth under 0.05 eV, and any change that r²SCAN found in a larger supercell is added in each. Unless it's noted otherwise, the r²SCAN and rev-vdW-DF2 values are VASP's, shifted by our DFT code's difference from it on single points in r²SCAN. The HSE06 value comes from the same code and supercells as its levels, with no dispersion forces. The rev-vdW-DF2 value comes from single points in VASP on r²SCAN's structures and spins, at each charge within 0.5 eV of the lowest in r²SCAN. HSE06's and rev-vdW-DF2's formation energies haven't been checked against measurements.", "r²SCAN": {"program": "VASP, shifted towards our DFT code", "charge": -2, "energy_eV": 1.65}, "HSE06": {"program": "our DFT code", "charge": -2, "energy_eV": 1.74, "by_charge_with_fermi_level_at_valence_band_top_eV": {"+4": 2.14, "0": 2.76, "−1": 3.23, "−2": 4.05}}, "rev-vdW-DF2": {"program": "VASP, shifted towards our DFT code", "charge": -2, "energy_eV": 1.4}, "agreement": {"on_the_sign": "they agree", "spread_eV": 0.34, "spread_as_percent_of_the_mean_size": 21}}, "explaining_quantities": {"about": "These are for the first supercell, and the charges that came out stable, except those whose energy is only an estimate. Each functional relaxes from the last one's structure, and stops once it's predicted to gain under 8 meV more (16 in r²SCAN, after its first step), so distances may be a few hundredths of an Å off its own minimum, or still the last one's. One k-point can split bonds that should be equal, by as much as 6% for a soft centre in a narrow gap, and so a splitting of that size doesn't show a real distortion. A guest's move off its site may be false too. Orbitals are Kohn–Sham ones at the supercell's one k-point, which misses the band edges, and count from that functional's own valence-band top with no correction for the cell's charge, so they aren't transition levels. The nearest atoms needn't all be bonded.", "host_band_edges_on_r²SCAN's_structure_with_the_mean_potentials_aligned": {"r²SCAN": {"valence_band_top_eV": 0.0, "conduction_band_bottom_eV": 1.94}, "HSE06": {"valence_band_top_eV": -0.29, "conduction_band_bottom_eV": 2.02}}, "host_static_permittivity_in_r²SCAN_principal_values": [10.0, 10.0, 10.0], "r²SCAN": {"moments_and_shares": "within VASP's atomic spheres", "nearest_atoms_of_the_replaced_atom_Å": {"P": [2.37, 2.37, 2.37, 2.37]}, "by_charge": {"+4": {"nearest_atoms_Å": {"P": [2.48, 2.61, 2.63, 2.65, 2.71, 2.72, 2.74], "Al": [2.48, 2.51, 2.51]}, "guest_off_its_site_Å": 2.38, "largest_move_of_a_host_atom_Å": 2.27, "the_cell's_moment_μB": 0, "highest_filled_orbital": {"eV": -0.63, "percent_on_the_guest": 0}, "lowest_empty_orbital": {"eV": 1.44, "percent_on_the_guest": 0}}, "0": {"is_settled": false, "nearest_atoms_Å": {"P": [2.41, 2.41, 2.54, 2.55]}, "guest_off_its_site_Å": 0.05, "largest_move_of_a_host_atom_Å": 0.15, "the_cell's_moment_μB": 2, "moment_on_the_guest_μB": 0.04, "highest_filled_orbital": {"eV": -0.16, "percent_on_the_guest": 5}, "lowest_empty_orbital": {"eV": 0.16, "percent_on_the_guest": 5}}, "-1": {"nearest_atoms_Å": {"P": [2.38, 2.38, 2.4, 2.66]}, "guest_off_its_site_Å": 0.06, "largest_move_of_a_host_atom_Å": 0.23, "percent_of_the_trapped_carrier_on_the_guest": 4}, "-2": {"nearest_atoms_Å": {"P": [2.39, 2.4, 2.4, 2.4]}, "guest_off_its_site_Å": 0.01, "largest_move_of_a_host_atom_Å": 0.06, "the_cell's_moment_μB": 0, "highest_filled_orbital": {"eV": 0.07, "percent_on_the_guest": 5}, "lowest_empty_orbital": {"eV": 2.49, "percent_on_the_guest": 1}}}}, "HSE06": {"moments_and_shares": "Hirshfeld's and Voronoi's, in our DFT code", "nearest_atoms_of_the_replaced_atom_Å": {"P": [2.37, 2.37, 2.37, 2.37]}, "by_charge": {"+4": {"nearest_atoms_Å": {"P": [2.49, 2.6, 2.61, 2.63, 2.7, 2.71, 2.72], "Al": [2.49, 2.51, 2.51]}, "guest_off_its_site_Å": 2.38, "largest_move_of_a_host_atom_Å": 2.26, "the_cell's_moment_μB": 0, "highest_filled_orbital": {"eV": -0.67, "percent_on_the_guest": 1}, "lowest_empty_orbital": {"eV": 1.9, "percent_on_the_guest": 1}}, "0": {"nearest_atoms_Å": {"P": [2.38, 2.38, 2.61, 2.62]}, "guest_off_its_site_Å": 0.02, "largest_move_of_a_host_atom_Å": 0.25, "the_cell's_moment_μB": 2, "moment_on_the_guest_μB": 0.09, "highest_filled_orbital": {"eV": -0.25, "percent_on_the_guest": 8}, "lowest_empty_orbital": {"eV": 0.63, "percent_on_the_guest": 9}}, "-1": {"nearest_atoms_Å": {"P": [2.37, 2.38, 2.39, 2.68]}, "guest_off_its_site_Å": 0.05, "largest_move_of_a_host_atom_Å": 0.26, "the_cell's_moment_μB": 1, "moment_on_the_guest_μB": 0.04, "highest_filled_orbital": {"eV": -0.11, "percent_on_the_guest": 7}, "lowest_empty_orbital": {"eV": 0.77, "percent_on_the_guest": 8}}, "-2": {"nearest_atoms_Å": {"P": [2.39, 2.39, 2.4, 2.4]}, "guest_off_its_site_Å": 0.01, "largest_move_of_a_host_atom_Å": 0.06, "the_cell's_moment_μB": 0, "highest_filled_orbital": {"eV": 0.0, "percent_on_the_guest": 8}, "lowest_empty_orbital": {"eV": 2.88, "percent_on_the_guest": 1}}}}, "DD-RSH-CAM": {"moments_and_shares": "Hirshfeld's and Voronoi's, in our DFT code", "nearest_atoms_of_the_replaced_atom_Å": {"P": [2.38, 2.38, 2.38, 2.38]}, "by_charge": {"+4": {"nearest_atoms_Å": {"Al": [2.49, 2.5, 2.51], "P": [2.5, 2.6, 2.61, 2.63, 2.7, 2.7, 2.72]}, "guest_off_its_site_Å": 2.39, "largest_move_of_a_host_atom_Å": 2.27, "the_cell's_moment_μB": 0, "highest_filled_orbital": {"eV": -0.66, "percent_on_the_guest": 1}, "lowest_empty_orbital": {"eV": 2.07, "percent_on_the_guest": 1}}, "0": {"nearest_atoms_Å": {"P": [2.36, 2.37, 2.6, 2.61]}, "guest_off_its_site_Å": 0.03, "largest_move_of_a_host_atom_Å": 0.24, "the_cell's_moment_μB": 2, "moment_on_the_guest_μB": 0.09, "highest_filled_orbital": {"eV": -0.25, "percent_on_the_guest": 8}, "lowest_empty_orbital": {"eV": 0.87, "percent_on_the_guest": 9}}, "-1": {"nearest_atoms_Å": {"P": [2.37, 2.37, 2.39, 2.67]}, "guest_off_its_site_Å": 0.05, "largest_move_of_a_host_atom_Å": 0.24, "the_cell's_moment_μB": 1, "moment_on_the_guest_μB": 0.04, "highest_filled_orbital": {"eV": -0.08, "percent_on_the_guest": 8}, "lowest_empty_orbital": {"eV": 0.98, "percent_on_the_guest": 8}}, "-2": {"nearest_atoms_Å": {"P": [2.39, 2.39, 2.39, 2.39]}, "guest_off_its_site_Å": 0.01, "largest_move_of_a_host_atom_Å": 0.07, "the_cell's_moment_μB": 0, "highest_filled_orbital": {"eV": 0.02, "percent_on_the_guest": 8}, "lowest_empty_orbital": {"eV": 3.06, "percent_on_the_guest": 1}}}}}, "structure": {"host": {"relaxed_in": "r²SCAN", "relaxed_by": "our DFT code", "cell": {"a": 5.473}, "sites": [["Ga", "1a", 0, 0, 0], ["Al", "3c", 0, 0.5, 0.5], ["P", "4e", 0.2502, 0.2502, 0.2502]], "starting_structure": "an ordered model of a disordered alloy, made by putting other elements into a structure from the Materials Project or the Crystallography Open Database and relaxing it with the learned potential PET-OMat"}, "defect_in_r²SCAN": {"supercell_vectors_Å": [[-5.473, -5.473, 5.473], [-5.473, 5.473, 5.473], [-5.473, 0.0, -10.945]], "the_16_nearest_atoms_from_the_guest_by_charge_Å": {"+4": [["P", 1.41, 1.43, 1.45], ["Al", 1.37, -1.47, -1.46], ["Al", -1.49, 1.41, -1.45], ["Al", -1.48, -1.46, 1.41], ["P", 2.6, 0.05, 0.06], ["P", 0.03, 2.63, 0.07], ["P", 0.03, 0.05, 2.65], ["P", -0.03, 0.0, -2.71], ["P", -0.02, -2.72, 0.01], ["P", -2.74, -0.01, 0.01], ["Al", 4.03, -1.35, 1.42], ["Al", 4.05, 1.4, -1.34], ["Ga", 1.36, -4.05, 1.39], ["Al", 1.36, 4.07, -1.34], ["Ga", 1.38, 1.32, -4.08], ["Al", 1.4, -1.35, 4.06]], "0, not settled": [["P", 1.43, -1.32, -1.42], ["P", -1.45, -1.33, 1.41], ["P", 1.46, 1.5, 1.44], ["P", -1.47, 1.5, -1.45], ["Al", -0.02, -2.66, 2.7], ["Al", 0.01, -2.66, -2.72], ["Al", 2.73, -2.67, -0.03], ["Al", -2.74, -2.68, 0.01], ["Al", 2.75, 0.02, 2.74], ["Al", -2.76, 0.04, 2.74], ["Al", 2.75, 0.04, -2.75], ["Al", -2.76, 0.02, -2.75], ["Al", -0.03, 2.79, 2.73], ["Al", 0.02, 2.78, -2.75], ["Al", 2.76, 2.8, -0.04], ["Al", -2.77, 2.8, 0.02]], "-1": [["P", -1.33, -1.44, 1.34], ["P", -1.32, 1.35, -1.45], ["P", 1.47, 1.34, 1.34], ["P", 1.55, -1.52, -1.53], ["Al", -2.66, 2.69, -0.08], ["Al", -2.68, -0.08, 2.67], ["Al", 0.1, 2.68, 2.67], ["Al", -2.69, -2.75, 0.01], ["Al", 0.01, -2.75, 2.69], ["Al", -2.68, 0.02, -2.77], ["Al", 0.02, 2.71, -2.76], ["Al", 2.78, 0.01, 2.7], ["Al", 2.78, 2.71, 0.0], ["Al", 0.01, -2.79, -2.8], ["Al", 2.82, -2.8, -0.01], ["Al", 2.83, 0.0, -2.8]], "-2": [["P", -1.37, -1.4, 1.37], ["P", 1.38, 1.38, 1.38], ["P", 1.37, -1.4, -1.38], ["P", -1.38, 1.38, -1.39], ["Al", -2.71, -0.06, 2.71], ["Al", 0.03, 2.71, 2.71], ["Al", -2.71, 2.71, -0.04], ["Al", 2.72, 0.04, 2.71], ["Al", 2.72, 2.71, 0.03], ["Al", 2.72, -0.06, -2.72], ["Al", -0.03, 2.71, -2.72], ["Al", -2.71, 0.04, -2.72], ["Al", -2.72, -2.74, 0.05], ["Al", 2.72, -2.74, -0.06], ["Al", -0.05, -2.74, 2.72], ["Al", 0.05, -2.74, -2.73]]}}}, "notes": {"on all the methods": ["Charges from +4 to −2 were calculated, in a supercell of 48 atoms whose images lie 9.5 Å apart. There, at one mean-value k-point, away from Γ, VASP relaxed 77 defect structures with PBEsol, and then, with r²SCAN, the best at each charge that the defect held. A relaxation stops, often at its first step in the second functional, once it is predicted to gain under 4 meV more in the first or 8 meV in the second (16 after its first step), and that gain is counted. One that runs out of steps may have up to 50 meV left. The size correction (after Kumagai and Oba) uses a static permittivity of 10.0. Of the structures in PBEsol, 44 began from random distortions, at charges of +4, +3, 0, −1 and −2, and 18 of these came to no usable end. Where PBEsol left other forms near the best there, the lowest few were relaxed in r²SCAN too. Last, six in PBEsol began from the best structure of a nearby charge. That stage found no clearly lower state that is counted.", "At a charge of +4 it has moved so far that it is really an interstitial beside a vacancy.", "This Li has no valence electron left to give once the defect's charge is −2, so at +4 the further holes are on the host's atoms.", "Only the nearest neighbours are listed, so longer bonds may be left out.", "Every value leaves out spin–orbit coupling, which in r²SCAN narrows the host's gap by 0.02 eV (1%).", "The host was relaxed with its symmetry kept. On a coarser k-mesh that both codes took, VASP's gap with the supercell's PAW files differs from our DFT code's in HSE06 by +0.003 eV (+0.1%), and in DD-RSH-CAM by +0.009 eV (+0.4%).", "DD-RSH-CAM's share of exact exchange comes from the electronic permittivity in r²SCAN, and wasn't made self-consistent. Fitted to the screening in the random-phase approximation on r²SCAN's bands, its inverse range is 1.24 Å⁻¹.", "The search can still miss a lower structure. In 91 settled defects of a random sample, twelve further random starting structures at each charge that they held lowered the least energy at some Fermi level by over 0.1 eV in 11, in r²SCAN's first supercell. The median of those falls was 0.4 eV (17% of the gap), and the largest 1.9 eV. Counting unstable charges too, 27 of 424 states fell by over 0.1 eV. This record's values include no such further random structures.", "To scale any error here, 0.1 eV is 4.3% of this crystal's gap in HSE06. The tests and other runs of ours that the methods' notes cite mostly used earlier builds of the programs."], "on r²SCAN": ["Aligned by the mean electrostatic potential, HSE06's valence-band top lies 0.29 eV below r²SCAN's, and its conduction-band bottom 0.08 eV above r²SCAN's, whose gap is 1.94 eV with the supercell's settings. Unless it is said below, a deep level stays put while those edges move, so its depth changes by that edge's shift.", "With r²SCAN, VASP also relaxed the states that are stable or nearly so in a larger supercell, of 96 atoms whose images lie 13.4 Å apart, and corrected them likewise. That changed their energies by +0.03 eV at +4, −0.09 eV at +3, −0.21 eV at +2, −0.24 eV at +1, −0.17 eV at 0, −0.06 eV at −1 with the hole trapped and 0.00 eV at −2. One more state was run in that cell, but at a charge of −1 in a form that isn't r²SCAN's stable one, a carrier that was held in the first cell didn't stay localised there by our test, which can be too strict, so its energy is less sure. The results include those changes, while the structures and the relaxation that follows a capture are the first cell's. Any other charge takes the change of the nearest one that was repeated without a trapped carrier. Counting from the valence-band top, the first cell alone gave (+4/0) at 0.12 eV; (0/−1) unsettled at 0.40 eV; (−1/−2) at 0.92 eV. Not all of that is settled.", "The level (0/−1) isn't settled, since if the localised hole comes out too deep, it comes out too near the valence band. The crossing (0/−2) doesn't depend on that, and lies 0.75 eV above the valence-band top. At the level (−1/−2) the hole is localised on a single P (one with 3 Al and 1 Li neighbours). Its energy is taken from the orbital that it empties, in the distorted cell with that orbital filled, since r²SCAN would spread it out, and moves with the valence-band top from r²SCAN to HSE06. It isn't clear whether one of its orbitals shifts with a band edge from r²SCAN to HSE06, which leaves its donor level unsettled.", "At a charge of −2, it has 4 P at 2.40 Å, where Ga had 4 P at 2.37 Å. At a charge of 0, with two unpaired electrons and 46% of the atoms' spin on two P, it has 4 P at 2.41 to 2.55 Å, where Ga had 4 P at 2.37 Å. At a charge of +4, it has 3 Al at 2.48 to 2.51 Å and 7 P at 2.48 to 2.74 Å, where Ga had 4 P at 2.37 Å, and lies 2.4 Å off the site, and one P atom has moved 2.3 Å towards the defect's site, and two P have formed a bond of 2.29 Å. At a charge of −1 the defect has the localised hole. 53% of its orbital is on one P. The P's 3 bonds to Al, of 2.32 Å, lengthen by 0.04 Å, and its bond to Li, of 2.40 Å, lengthens by 0.26 Å. The P moves 0.22 Å relative to those neighbours.", "At a charge of +2 it or the atoms near it can rearrange, but the best such structure that was found misses being stable by 0.61 eV where it comes nearest: it has 7 P at 2.45 to 2.72 Å and 3 Al at 2.51 Å, where Ga had 4 P at 2.37 Å, and lies 2.4 Å off the site, and one P atom has moved 2.4 Å towards the defect's site, and two P have formed a bond of 2.30 Å.", "These energies put the crystal 3 meV per atom above its competing phases of other formulas, which is within the functional's error, so it is taken as level with them, which narrows the chemical potentials' range or fixes them.", "The following capture's numbers are only for information, and aren't settled, since the carrier is loosely trapped, and in an earlier test in GaN such a one's emission came out 0.8 eV too low, or 23% of its gap. At a charge of −1 the defect can capture an electron from the conduction-band bottom, which frees 1.33 eV. The atoms then move, by 1.6 amu^½ Å in mass-weighted distance, and give 0.31 eV to phonons, so the emission peaks at 1.02 eV. Of that relaxation, 0.06 eV is the correction for the cell's size, mostly for the ions' polarisation beyond it. The motion and its forces are only those within the cell. By the forces that set off that motion, the phonons' mean energy is 40 meV, and so the Huang–Rhys factor is 7.9. That makes the band 0.26 eV wide at half its height in the cold, and 0.33 eV at 300 K. The two states' parabolas cross 0.82 eV up, which is the classical barrier to capture without light. Any error in HSE06's gap passes into these energies.", "These numbers aren't settled, and are only for information. With the Fermi level at the valence-band top, the formation energy came out at 3.21 eV at a charge of +1 and 2.72 eV at 0. Counted from the valence-band top, the runs put the level (+4/0) at 0.07 eV and the level (0/−1) at 0.52 eV.", "With the Fermi level less than 0.20 eV below the conduction-band bottom its energy is below zero, so it would form until it had pushed the Fermi level back.", "The size correction reaches 2.0 eV in the first supercell, so the energy at a charge of +4 is less sure. In GaN, two holes that spread as far over their neighbours as this one still came out about 0.2 eV too deep, or 6% of its gap, in the larger supercell.", "The chemical potentials rest on energies at 0 K in r²SCAN, by our DFT code, of the elements, the host and any competing phases, each relaxed within its symmetry and searched for lower magnetic states in small cells. Those phases were picked from lists of known and predicted crystals by earlier calculations and learned potentials' estimates, so one may have been missed. Unmeasured cells that seem to be only the host with a little of the guest weren't counted.", "The potentials depend on a compound of which our lists have no measured structure. If it isn't really so stable, the defect would usually cost less."], "on HSE06": ["Our DFT code then relaxed the perfect cell and eight of the defect's structures in HSE06, on the same lattice. The perfect cell's atoms hardly moved. The valence-band top and the gap of 2.31 eV are HSE06's by our DFT code for the crystal's own cell, whose atoms were relaxed likewise, but on a k-mesh and with its symmetry kept. That hardly changed the gap.", "At each structure's end our DFT code searched for a lower electronic state, with the net spin free. The atoms were held in that search, so it can miss a state that is lower only once they have moved. For the states that count it found none more than 0.03 eV lower.", "With r²SCAN, VASP also relaxed the states that are stable or nearly so in a larger supercell, of 96 atoms whose images lie 13.4 Å apart, and corrected them likewise. That changed their energies by +0.03 eV at +4, −0.09 eV at +3, −0.21 eV at +2, −0.24 eV at +1, −0.17 eV at 0, −0.06 eV at −1 and 0.00 eV at −2. One more state was run in that cell, but at a charge of −1 in a form that isn't r²SCAN's stable one, a carrier that was held in the first cell didn't stay localised there by our test, which can be too strict, so its energy is less sure. HSE06 wasn't run in that cell, and its energies at those charges are given the same changes. Any other charge takes the change of the nearest one that was repeated without a trapped carrier. Where its own hole is spread and not trapped, that state takes the change of the one without it.", "As the Fermi level rises through the gap, the defect's charge goes from +4 to 0, then −1, then −2. (+4/0) lies 0.16 eV above the valence-band top and 2.15 eV below the conduction-band bottom. It takes more than one electron at once (negative U), and there the charge +3 lies 0.36 eV higher, +2 lies 0.42 eV higher and +1 lies 0.22 eV higher. (0/−1) lies 0.47 eV above the valence-band top and 1.84 eV below the conduction-band bottom. (−1/−2) lies 0.81 eV above the valence-band top and 1.49 eV below the conduction-band bottom.", "Counting from the valence-band top, the study from r²SCAN's energies, in the same gap, has (+4/0) at 0.07 eV; (0/−1) unsettled at 0.52 eV; (−1/−2) at 0.98 eV. That study's energy at a charge of −1 isn't plain r²SCAN's, whose self-interaction tends to spread a carrier. The trapped hole's energy is taken from its orbital, as calculated in the same structure without that carrier. Not all of that study's levels are settled.", "At a charge of −2, it has 4 P at 2.40 Å, where Ga had 4 P at 2.37 Å. At a charge of −1, with one unpaired electron and 56% of the atoms' spin on one P, it has 4 P at 2.37 to 2.68 Å, where Ga had 4 P at 2.37 Å. At a charge of 0, with two unpaired electrons and 54% of the atoms' spin on two P, it has 4 P at 2.38 to 2.62 Å, where Ga had 4 P at 2.37 Å. At a charge of +4, it has 3 Al at 2.50 Å and 7 P at 2.49 to 2.72 Å, where Ga had 4 P at 2.37 Å, and lies 2.4 Å off the site, and one P atom has moved 2.3 Å towards the defect's site, and two P have formed a bond of 2.28 Å.", "At a charge of +2 it can rearrange, but the best such structure that was found misses being stable by 0.42 eV where it comes nearest: it has 7 P at 2.47 to 2.71 Å and 3 Al at 2.52 Å, where Ga had 4 P at 2.37 Å, and lies 2.4 Å off the site, and one P atom has moved 2.3 Å towards the defect's site, and two P have formed a bond of 2.29 Å.", "The defect's own relaxation in HSE06 gained 0.01 eV at +4, 0.01 eV at +3, 0.01 eV at +2, 0.01 eV at +1, 0.05 eV at 0, 0.01 eV at −1 and 0.00 eV at −2. With self-interaction taken out, the study in r²SCAN traps a hole 0.98 eV from the valence-band top, at a charge of −1. Methods can differ by half an eV or more on such a carrier, even on one structure.", "At a charge of −1 the defect can capture an electron from the conduction-band bottom, which frees 1.49 eV. The atoms then move, by 2.0 amu^½ Å in mass-weighted distance, and give 0.42 eV to phonons, so the emission peaks at 1.07 eV. Of that relaxation, 0.07 eV is the correction for the cell's size, mostly for the ions' polarisation beyond it. The motion and its forces are only those within the cell. By the forces that set off that motion, the phonons' mean energy is 38 meV, and so the Huang–Rhys factor is 11. That makes the band 0.30 eV wide at half its height in the cold, and 0.38 eV at 300 K. The two states' parabolas cross 0.69 eV up, which is the classical barrier to capture without light. Any error in HSE06's gap passes into these energies. Stiff modes rule the phonons' mean energy, so the Huang–Rhys factor is a lower bound. This hybrid's light, as it's calculated here, wasn't checked against measurement. In r²SCAN a carrier at a charge of −1 didn't stay localised in the larger supercell. The hybrid wasn't run there, so the first cell's small size may be what holds its own, and this capture's numbers are less sure.", "That near the valence-band top, and at so high a charge, (+4/0) may not lie in the gap at all, given the error of the correction for the cell's size.", "The search can miss holes that are trapped on separate anions, and the hybrid was given a further start for them only where its notes say so, on one choice of atoms. So a state with several holes may lie lower than any here, by some tenths of an eV or more, which would move or add levels on the valence band's side."], "on DD-RSH-CAM": ["Our DFT code then relaxed the perfect cell and eight of the defect's structures in DD-RSH-CAM, on the same lattice. The perfect cell's atoms moved by up to 0.01 Å, which gained 0.01 eV, and the defect's structures were given the same moves beforehand. The valence-band top and the gap of 2.46 eV are DD-RSH-CAM's by our DFT code for the crystal's own cell, whose atoms were relaxed likewise, but on a k-mesh and with its symmetry kept. That widened the gap by 0.01 eV. DD-RSH-CAM's share of exact exchange falls from 100% at short range to 13% at long range, which is the inverse of the crystal's electronic permittivity, and is half way between at 0.4 Å.", "At each structure's end our DFT code searched for a lower electronic state, with the net spin free. The atoms were held in that search, so it can miss a state that is lower only once they have moved. For the states that count it found none more than 0.03 eV lower.", "With r²SCAN, VASP also relaxed the states that are stable or nearly so in a larger supercell, of 96 atoms whose images lie 13.4 Å apart, and corrected them likewise. That changed their energies by +0.03 eV at +4, −0.09 eV at +3, −0.21 eV at +2, −0.24 eV at +1, −0.17 eV at 0, −0.06 eV at −1 and 0.00 eV at −2. One more state was run in that cell, but at a charge of −1 in a form that isn't r²SCAN's stable one, a carrier that was held in the first cell didn't stay localised there by our test, which can be too strict, so its energy is less sure. DD-RSH-CAM wasn't run in that cell, and its energies at those charges are given the same changes. Any other charge takes the change of the nearest one that was repeated without a trapped carrier. Where its own hole is spread and not trapped, that state takes the change of the one without it.", "As the Fermi level rises through the gap, the defect's charge goes from +4 to 0, then −1, then −2. (+4/0) lies 0.27 eV above the valence-band top and 2.19 eV below the conduction-band bottom. It takes more than one electron at once (negative U), and there the charge +3 lies 0.32 eV higher, +2 lies 0.37 eV higher and +1 lies 0.20 eV higher. (0/−1) lies 0.59 eV above the valence-band top and 1.87 eV below the conduction-band bottom. (−1/−2) lies 0.93 eV above the valence-band top and 1.53 eV below the conduction-band bottom.", "Counting from the valence-band top, the study from r²SCAN's energies, in HSE06's gap of 2.3 eV, has (+4/0) at 0.07 eV; (0/−1) unsettled at 0.52 eV; (−1/−2) at 0.98 eV. That puts (+4/0) 2.23 eV and (−1/−2) 1.33 eV below HSE06's conduction-band bottom. That study's energy at a charge of −1 isn't plain r²SCAN's, whose self-interaction tends to spread a carrier. The trapped hole's energy is taken from its orbital, as calculated in the same structure without that carrier. Not all of that study's levels are settled.", "At a charge of −2, it has 4 P at 2.39 Å, where Ga had 4 P at 2.38 Å. At a charge of −1, with one unpaired electron and 55% of the atoms' spin on one P, it has 4 P at 2.37 to 2.67 Å, where Ga had 4 P at 2.38 Å. At a charge of 0, with two unpaired electrons and 54% of the atoms' spin on two P, it has 4 P at 2.36 to 2.61 Å, where Ga had 4 P at 2.38 Å. At a charge of +4, it has 3 Al at 2.50 Å and 7 P at 2.50 to 2.72 Å, where Ga had 4 P at 2.38 Å, and lies 2.4 Å off the site, and one P atom has moved 2.3 Å towards the defect's site, and two P have formed a bond of 2.28 Å.", "At a charge of +2 it can rearrange, but the best such structure that was found misses being stable by 0.37 eV where it comes nearest: it has 7 P at 2.48 to 2.70 Å and 3 Al at 2.51 Å, where Ga had 4 P at 2.38 Å, and lies 2.4 Å off the site, and one P atom has moved 2.3 Å towards the defect's site, and two P have formed a bond of 2.29 Å.", "The defect's own relaxation in DD-RSH-CAM gained 0.02 eV at +4, 0.01 eV at +3, 0.02 eV at +2, 0.00 eV at +1, 0.04 eV at 0, 0.02 eV at −1 and 0.01 eV at −2. With self-interaction taken out, the study in r²SCAN traps a hole 0.98 eV from the valence-band top, at a charge of −1. Methods can differ by half an eV or more on such a carrier, even on one structure.", "At a charge of −1 the defect can capture an electron from the conduction-band bottom, which frees 1.53 eV. The atoms then move, by 2.0 amu^½ Å in mass-weighted distance, and give 0.42 eV to phonons, so the emission peaks at 1.11 eV. Of that relaxation, 0.06 eV is the correction for the cell's size, mostly for the ions' polarisation beyond it. The motion and its forces are only those within the cell. By the forces that set off that motion, the phonons' mean energy is 38 meV, and so the Huang–Rhys factor is 11. That makes the band 0.30 eV wide at half its height in the cold, and 0.37 eV at 300 K. The two states' parabolas cross 0.74 eV up, which is the classical barrier to capture without light. Any error in DD-RSH-CAM's gap passes into these energies. Stiff modes rule the phonons' mean energy, so the Huang–Rhys factor is a lower bound. This hybrid's light, as it's calculated here, wasn't checked against measurement. In r²SCAN a carrier at a charge of −1 didn't stay localised in the larger supercell. The hybrid wasn't run there, so the first cell's small size may be what holds its own, and this capture's numbers are less sure.", "That near the valence-band top, and at so high a charge, (+4/0) may not lie in the gap at all, given the error of the correction for the cell's size.", "The search can miss holes that are trapped on separate anions, and the hybrid was given a further start for them only where its notes say so, on one choice of atoms. So a state with several holes may lie lower than any here, by some tenths of an eV or more, which would move or add levels on the valence band's side."]}, "run_times": ["HSE06 single point, with a search for lower states, in our DFT code, 2 runs (48 atoms): 27 to 61 s each on 8 vCPUs (AMD EPYC).", "HSE06 relaxation, with a search for lower states, in our DFT code, 9 runs (48 atoms): 26 to 829 s each on 8 vCPUs (AMD EPYC, Intel Xeon).", "HSE06 band edges of the host in our DFT code (8 atoms): 6 s on 16 vCPUs (AMD EPYC).", "HSE06 relaxation of the host's own cell in our DFT code (8 atoms): 13 s on 8 vCPUs (AMD EPYC).", "HSE06 band edges of the host in our DFT code (8 atoms): 11 s on 8 vCPUs (AMD EPYC).", "DD-RSH-CAM single point, with a search for lower states, in our DFT code, 2 runs (48 atoms): 70 to 74 s each on 8 vCPUs (AMD EPYC, Intel Xeon).", "DD-RSH-CAM relaxation, with a search for lower states, in our DFT code, 9 runs (48 atoms): 40 to 853 s each on 8 vCPUs (AMD EPYC, Intel Xeon).", "DD-RSH-CAM band edges of the host in our DFT code (8 atoms): 5 s on 16 vCPUs (AMD EPYC).", "DD-RSH-CAM relaxation of the host's own cell in our DFT code (8 atoms): 17 s on 8 vCPUs (AMD EPYC).", "DD-RSH-CAM band edges of the host in our DFT code (8 atoms): 25 s on 8 vCPUs (Intel Xeon).", "HSE06 single point of a reference in our DFT code, 2 runs (1 to 4 atoms): 7 to 23 s each on 8 vCPUs (AMD EPYC).", "r²SCAN single point, with a search for lower states, in our DFT code, 5 runs (48 atoms): 25 to 70 s each on 8 vCPUs (AMD EPYC, Intel Xeon).", "r²SCAN single point of a reference in our DFT code, 2 runs (1 to 4 atoms): 4 to 6 s each on 8 vCPUs (AMD EPYC)."]}